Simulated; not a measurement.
{"formula": "Y2IrGa", "space_group": "P4/mmm", "property": "relaxed structure and formation energy", "method": {"name": "r²SCAN", "program": "our DFT code", "known_error": "On alloys and other crystals with few anions or none in our tests, it missed measured formation enthalpies by 0.05 eV per atom and volumes by 1.5% on average. Its competing phases and elements may have used any of our builds. Put on one zero, their energies agreed within 0.13 meV per atom in nine of ten, but about one magnetic run in fifty ended in another state."}, "notes": ["A learned potential took the relaxation's first steps, and DFT finished it. No distortion of lower symmetry was looked for, except any that an order of spins or orbitals brings, so the crystal may be unstable against one.", "The values with spin–orbit coupling rest on a further run, with no atom moved. All the others leave it out. In our tests on six compounds, our DFT code and VASP differed by 0.01 eV per atom on average in the coupling's effect on the formation energy.", "The hull is built from a list of measured and predicted phases of these elements, in the same method. Most of those were relaxed by a learned potential and then loosely by DFT, which in a few left the potential's cell as it was.", "In our tests the cohesive energies of 22 transition metals missed by 0.4 eV per atom on average, and a compound carries its elements' errors in proportion.", "The states at the Fermi level are averaged over about 0.1 eV.", "The formation energy is relative to hcp Y (ferromagnetic in r²SCAN, unlike the real metal; the moments lower that metal by about 40 meV per Y atom), fcc Ir and α-Ga."], "caution": "Some of these results are doubtful; see the notes after them.", "structure": {"cell": {"a": 4.894, "c": 3.534}, "sites": [["Y", "2e", 0, 0.5, 0.5], ["Ir", "1a", 0, 0, 0], ["Ga", "1c", 0.5, 0.5, 0]], "relaxed_in": "r²SCAN", "before_relaxation": {"source": "a calculated one from the Alexandria database", "space_group": "P4/mmm", "cell": {"a": 4.904, "c": 3.58}, "sites": [["Y", "2e", 0, 0.5, 0.5], ["Ir", "1a", 0, 0, 0], ["Ga", "1c", 0.5, 0.5, 0]]}}, "values": {"formation_energy_eV_per_atom": -0.748, "energy_above_hull_meV_per_atom": 108, "cohesive_energy_eV_per_atom": 5.3, "band_gap_eV": 0.0, "states_at_fermi_level_per_eV_per_atom": 0.43, "unenhanced_sommerfeld_coefficient_mJ_per_K2_per_mol_of_atoms": 1.02, "density_g_per_cm3": 8.63, "volume_Å3_per_atom": 21.16, "magnetic_order": "none", "formation_energy_with_spin_orbit_eV_per_atom": -0.737, "band_gap_with_spin_orbit_eV": 0.0, "states_at_fermi_level_with_spin_orbit_per_eV_per_atom": 0.45, "dimensions_of_bonding": 3, "is_polar": false, "nearest_neighbours_Å": {"Y–Ga": 3.02, "Y–Ir": 3.02}, "neighbours": {"Y": "4 Ir at 3.02 Å, 4 Ga at 3.02 Å and 6 Y (4 at 3.46 and 2 at 3.53 Å)", "Ir": "8 Y at 3.02 Å, 4 Ga at 3.46 Å and 2 Ir at 3.53 Å", "Ga": "8 Y at 3.02 Å and 4 Ir at 3.46 Å"}, "shortest_distances_of_other_pairs_Å": {"Ga–Ga": 3.53}, "lowest_mixture_of_other_formulas": [{"formula": "Y3Ir2Ga2", "space_group": "Pbcm", "share_of_atoms": 0.5, "formation_energy_eV_per_atom": -0.908, "structure_is_from": "Alexandria"}, {"formula": "Y5Ir3", "space_group": "P4/ncc", "share_of_atoms": 0.286, "formation_energy_eV_per_atom": -0.832, "structure_is_from": "the Materials Project"}, {"formula": "YGa", "space_group": "Cmcm", "share_of_atoms": 0.214, "formation_energy_eV_per_atom": -0.764, "structure_is_from": "the Materials Project"}], "energy_above_that_mixture_meV_per_atom": 108}, "notes_on_the_results": {"notes": ["Another structure of this formula, one from Alexandria in space group P2_1/m, lies 72 meV per atom below the crystal. That structure has a formation energy of −0.820 eV per atom and 22.6 Å³ per atom, and is listed with 8 atoms in its primitive cell. On its own mesh of k-points, that structure's gap is zero in r²SCAN.", "No lower state came from starting with parallel or opposed spins."]}, "run_times": {"relaxation_and_ground_state": ["The learned potential PET-MAD, first guess at the structure, which DFT may not use (4 atoms): 10 s on 4 vCPUs (AMD EPYC).", "Our DFT code, r²SCAN single point, 11 runs: from 6 s (4 atoms, 350 k-points, light settings) to 19 s (8 atoms, 192 k-points, spin-polarised, light settings) on 4 vCPUs (Intel Xeon), summing to 2.0 min.", "Our DFT code, r²SCAN relaxation (4 atoms, 432 k-points, 4 steps): 13 s on 4 vCPUs (Intel Xeon).", "Our DFT code, r²SCAN relaxation (4 atoms, 2,560 k-points, 4 steps): 7 s on 16 vCPUs (AMD EPYC).", "Our DFT code, r²SCAN single point with band energies (4 atoms, 504 k-points, bands at 249 k-points): 10 s on 4 vCPUs (Intel Xeon).", "Our DFT code, r²SCAN single point with density of states (4 atoms, 1,728 k-points): 14 s on 4 vCPUs (Intel Xeon).", "Our DFT code, r²SCAN+SOC single point with density of states (4 atoms, 1,728 k-points): 15 s on 16 vCPUs (Intel Xeon).", "Together these used 17 vCPU-minutes."]}}